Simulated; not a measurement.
{"formula": "CdS", "space_group": "F-43m", "property": "sound speeds, the Debye temperature, and rough estimates of the thermal conductivity", "method": {"name": "Christoffel's equation for sound, starting from the crystal as relaxed in LDA", "program": "dft", "run_in": "LDA", "by_quantity": ["Debye temperature, longitudinal speed of sound, transverse speed of sound: LDA, from the elastic constants"], "in_general": "The elastic constants, from strained cells in the ground state's own method, give the speeds and the Debye temperature. Cahill's model gives the conductivity of a glass, and Slack's formula a rough one for the crystal, with no scattering calculated and the anharmonicity guessed from Poisson's ratio. In our test on 51 measured crystals, with r²SCAN's elastic constants, Slack's was typically off by a factor of 2.6, either way. The ground state's own program gives the stresses. Our own scripts fit the elastic constants to them, and apply the published formulas."}, "values": {"longitudinal_sound_speed_of_a_polycrystal_in_km/s": 4.29, "shear_sound_speed_of_a_polycrystal_in_km/s": 1.92, "Debye_mean_of_the_sound_speeds_in_km/s": 2.14, "highest_sound_speed_in_any_direction_in_km/s": 4.57, "lowest_sound_speed_in_any_direction_in_km/s": 1.43, "acoustic_impedance_of_a_polycrystal_in_MRayl": 21.6, "Debye_temperature_from_the_elastic_constants_in_K": 221, "least_lattice_thermal_conductivity_at_300_K_by_Cahill's_model_in_W/(m_K)": 0.52, "lattice_thermal_conductivity_at_300_K_by_Slack's_formula_in_W/(m_K)": 2.5}, "structure": {"cell": {"a": 5.758}, "sites": [["Cd", "4a", 0, 0, 0], ["S", "4c", 0.25, 0.25, 0.25]], "relaxed_in": "LDA", "starting_structure": "a measured one from the Crystallography Open Database"}, "notes_on_the_results": {"notes": ["Sound, from the elastic constants by the DFT code's LDA: in a polycrystal 4.29 km/s lengthwise and 1.92 in shear, from a bulk modulus of 67.9 GPa, a shear modulus of 18.6 GPa and a density of 5.03 g/cm³. Its acoustic impedance is 21.6 MRayl.", "The three waves' speeds in km/s are 4.03, 2.35 and 2.35 along a. Over all directions they range from 1.43 to 4.57.", "Debye temperature: 221 K, from a mean speed of 2.14 km/s, which is over the single crystal's directions and weights the slowest waves most.", "Cahill's model gives 0.52 W/(m K) at 300 K for the conductivity that its lattice would have as a glass, which is roughly the least that it could have.", "Slack's formula gives 2.5 W/(m K) at 300 K, for 2 atoms in the primitive cell and a Grüneisen parameter of 2.35, which is only guessed from Poisson's ratio, 0.37. No scattering of phonons was calculated."]}, "run_times": {"this_calculation": ["LDA relaxation in a fixed cell for the elastic constants, 2 runs (2 atoms, 10×10×10 k-mesh, 3 steps): 16 s each on 4 vCPUs (Intel Xeon)."]}}